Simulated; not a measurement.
{"formula": "MoAs2", "space_group": "C2/m", "property": "plasma frequency and Fermi velocity", "method": {"name": "r²SCAN", "program": "The DFT code and BoltzTraP2 26.3.1", "known_error": "In our tests on 28 metals, its plasma frequencies missed the measured ones by 13% in the median and were mostly too high, most of all in the magnets Fe and FeSn, at 1.7 and 2.6 times the measured."}, "notes": ["BoltzTraP2 interpolated the bands from 574 irreducible k-points. The sums over the Fermi surface are at 300 K, without spin–orbit coupling. The plasma frequency is Drude's, unscreened. All electrons are taken to have one mean free path λ, which isn't calculated. Correlations that make electrons heavier are left out."], "caution": "The crystal's structure or ground state is in some doubt; see the notes after the results.", "values": {"plasma_frequency_eV": 2.78, "rms_fermi_velocity_1e5_m_per_s": 4.01, "resistivity_times_mean_free_path_1e-16_ohm_m2": 27.1, "lowest_plasma_frequency_eV": 1.91, "highest_plasma_frequency_eV": 3.78, "resistivity_times_mean_free_path_along_best_axis_1e-16_ohm_m2": 16.0, "resistivity_times_mean_free_path_along_worst_axis_1e-16_ohm_m2": 47.0}, "structure": {"cell": {"a": 9.065, "b": 3.328, "c": 7.74, "beta": 119.33}, "sites": [["Mo", "4i", 0.1543, 0, 0.2022], ["As", "4i", 0.1457, 0, 0.5316], ["As", "4i", 0.4031, 0, 0.1049]], "relaxed_in": "r²SCAN", "starting_structure": "a measured one from the Crystallography Open Database"}, "ground_state": {"method": "r²SCAN", "program": "dft", "energy_above_hull_meV_per_atom": 0, "magnetic_order": "none"}, "notes_on_the_results": {"notes": ["The plasma frequency is 3.78 eV at 7° from the normal to the ab plane, 2.31 at 7° from a and 1.91 along b, with a root mean square of 2.78.", "The resistivity times λ is 16.0 × 10⁻¹⁶ Ω m² at 12° from the normal to the ab plane, 37.0 at 12° from a and 47.0 along b, with a harmonic mean of 27.1.", "The remaining notes are on the crystal's structure and ground state.", "The crystal's relaxation began in space group C2 with 6 atoms in the primitive cell, and ended within 0.03 Å of the higher symmetry of space group C2/m.", "Learned potentials relaxed some other structures of this formula and put them higher, and DFT didn't calculate them, so one may still be lower."]}, "run_times": {"this_property": ["r²SCAN single point with band energies, 3 runs (6 atoms, 480 k-points): from 6 s (bands at 221 k-points) to 10 s (bands at 574 k-points) on 16 vCPUs (AMD EPYC), summing to 22 s.", "BoltzTraP2, band interpolation and Boltzmann transport, 2 runs (6 atoms, 3 bands): 4 s (221 irreducible k-points) and 5 s (574 irreducible k-points) on 4 vCPUs (Intel Xeon).", "Together these used 6.5 vCPU-minutes."]}}